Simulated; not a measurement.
{"formula": "Mn15Co4Ga", "space_group": "P4/mmm", "property": "magnetic ground state among collinear orders", "method": {"name": "r²SCAN", "program": "dft", "known_error": "On metals of V to Ni other than oxides and halides in our tests, it told rightly whether a magnet has a net moment or is an antiferromagnet in 82 of 96, made strong magnets' net moments 14% too large on average, and gave moments to 13 of 22 that have no magnetic order. Its competing phases and elements may have used one too. Put on one zero, their energies agreed within 0.13 meV per atom in nine of ten, but about one magnetic run in fifty ended in another state."}, "notes": ["The moments are spins alone, and a site's is that within a sphere whose radius is about 0.4 of its atom's shortest bond.", "A label such as Mn1 counts that element's sites, in the structure's order.", "The polarisation is averaged over about 0.1 eV.", "Moments that are too large can reverse the polarisation's sign, as they do in iron.", "r²SCAN puts the magnetic metals Cr, Fe and Co too low in energy beside many of their compounds, so one that has been made can seem unstable, most of all where that element is among its competing phases.", "In our tests r²SCAN made most magnetic metals' net moments too large, a few by over half. A weak moment can be several times too large, and even a large one may not be real.", "r²SCAN's large moments on Mn made several metals' volumes over 5% too large in our tests."], "caution": "Some of these results are doubtful; see the notes after them.", "values": {"magnetic_order": "ferrimagnetic", "kind_of_order_is_decided_in_this_method": true, "net_moment_μB_per_formula_unit": 23.19, "magnetisation_T": 1.02, "site_moments_μB": {"Mn1": -3.74, "Mn2": 3.5, "Mn3": -3.53, "Mn4": -3.52, "Mn5": 3.5, "Mn6": 3.51, "Co1": 1.64, "Co2": 1.59, "Ga": -0.09}, "spin_polarisation_at_fermi_level_percent": 18, "list_of_orders": [{"order": "the ground state's order (spins opposed in all of the Mn3–Mn6 pairs at 2.57 Å, none of the Co2–Mn2 pairs at 2.57 Å, all of the Mn4–Mn6 pairs at 2.57 Å, all of the Mn3–Mn5 pairs at 2.57 Å and all of the Mn1–Mn5 pairs at 2.64 Å)", "energy_meV_per_magnetic_atom": -194}, {"order": "spins opposed in all of the Mn3–Mn6 pairs at 2.57 Å, none of the Co2–Mn2 pairs at 2.57 Å, all of the Mn4–Mn6 pairs at 2.57 Å, none of the Mn3–Mn5 pairs at 2.57 Å and all of the Mn1–Mn5 pairs at 2.64 Å", "energy_meV_per_magnetic_atom": -133}, {"order": "spins opposed in all of the Mn3–Mn6 pairs at 2.57 Å, none of the Co2–Mn2 pairs at 2.57 Å, none of the Mn4–Mn6 pairs at 2.57 Å, all of the Mn3–Mn5 pairs at 2.57 Å and all of the Mn1–Mn5 pairs at 2.64 Å", "energy_meV_per_magnetic_atom": -118}, {"order": "parallel spins", "energy_meV_per_magnetic_atom": 0}]}, "structure": {"cell": {"a": 4.122, "c": 15.614}, "sites": [["Mn", "1a", 0, 0, 0], ["Mn", "2e", 0, 0.5, 0.5], ["Mn", "2g", 0, 0, 0.2045], ["Mn", "2g", 0, 0, 0.4012], ["Mn", "4i", 0, 0.5, 0.1057], ["Mn", "4i", 0, 0.5, 0.3026], ["Co", "2h", 0.5, 0.5, 0.2029], ["Co", "2h", 0.5, 0.5, 0.4013], ["Ga", "1c", 0.5, 0.5, 0]], "relaxed_in": "r²SCAN", "starting_structure": "a calculated one from the Alexandria database"}, "ground_state": {"method": "r²SCAN", "program": "dft", "energy_above_hull_meV_per_atom": 82}, "notes_on_the_results": {"notes": ["By their coarse meshes of k-points, the list's energies can be several meV off.", "The crystal's relaxation moved far from the starting structure.", "Spins are opposed in all of the Mn3–Mn6 pairs at 2.57 Å and in none of the Co2–Mn2 pairs at 2.57 Å.", "This is the lowest state found from 105 collinear starts. The list's distances and energies, per Mn or Co atom, are from rougher runs with fewer k-points, on one structure close to the final one. With the two compared states relaxed and with the full k-points, this state lies 175 meV per Mn or Co atom below parallel spins. The list leaves out further states, from −44 up."]}}